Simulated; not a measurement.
{"formula": "La2SiO5", "space_group": "C2/c", "property": "band gap under pressure", "method": {"name": "r²SCAN, from cells of slightly less and more volume with the shape and atoms relaxed, at 0 K", "program": "dft", "known_error": "In our tests of r²SCAN on nine mostly stiff crystals without moments, the gap's dE/d ln V was on average 1.0 eV from the measured one and its dE/dP 7 meV per GPa, though a soft crystal's error per GPa can be many times that."}, "notes": ["The remaining notes are on the crystal's structure and ground state.", "The gap in r²SCAN is typically 20 to 30% too narrow, by our tests."], "caution": "The crystal's structure or ground state is in some doubt; see the notes after the results.", "values": {"gap_slope_with_pressure_meV_per_GPa": 66.7, "gap_slope_with_log_volume_eV": -4.75, "least_direct_gap_slope_with_log_volume_eV": -4.75, "hydrostatic_bulk_modulus_GPa": 71.2}, "structure": {"cell": {"a": 14.846, "b": 7.052, "c": 11.072, "beta": 121.6}, "sites": [["La", "8f", 0.0369, 0.2495, 0.4628], ["La", "8f", 0.1461, 0.1235, 0.8313], ["Si", "8f", 0.1787, 0.4153, 0.3126], ["O", "8f", 0.0167, 0.0891, 0.8947], ["O", "8f", 0.0964, 0.5143, 0.1589], ["O", "8f", 0.118, 0.2203, 0.3124], ["O", "8f", 0.1913, 0.4448, 0.9386], ["O", "8f", 0.2067, 0.13, 0.6649]], "relaxed_in": "r²SCAN", "starting_structure": "a calculated one from the Alexandria database"}, "ground_state": {"method": "r²SCAN", "program": "dft", "energy_above_hull_meV_per_atom": 23, "band_gap_eV": 5.13, "magnetic_order": "none"}, "notes_on_the_results": {"notes": ["With 2% less and more volume (steps of 0.02 in ln V), and the shape and atoms relaxed, the pressure changes by +1.50 and −1.35 GPa, which is a bulk modulus of 71.2 GPa. Each 1% of volume changes a by 0.37%, b by 0.43% and c by 0.31%, and the angles too.", "The r²SCAN gap changes by +91 meV when squeezed and by −99 meV when stretched, so dE/d ln V is −4.75 eV and dE/dP is 66.7 meV per GPa.", "The gap stays direct, so the least direct gap has nearly the same slope.", "The remaining notes are on the crystal's structure and ground state.", "The crystal lies 23 meV per atom above another structure of this formula, one from the Materials Project in space group P2_1/c."]}, "run_times": {"this_property": ["r²SCAN relaxation in a fixed cell, 9 runs (32 atoms, 100 k-points): from 29 s (3 steps) to 1.8 min (4 steps) on 16 vCPUs, summing to 7.1 min.", "r²SCAN single point with band energies, 3 runs (32 atoms, 24 k-points, bands at 49 k-points): 15 to 22 s each on 16 vCPUs (AMD EPYC), summing to 56 s.", "Together these used 2.1 vCPU-hours."]}}